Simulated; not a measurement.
{"formula": "CrTi4Te8", "space_group": "C2/m", "property": "relaxed structure and formation energy", "method": {"name": "r²SCAN+rVV10", "program": "dft", "known_error": "On compounds with a large volume per atom in our tests, it missed measured formation enthalpies by 0.06 eV per atom and volumes by 1.7% on average. Its competing phases and elements may have used any of our builds. Put on one zero, their energies agreed within 0.13 meV per atom in nine of ten, but about one magnetic run in fifty ended in another state."}, "notes": ["A learned potential took the relaxation's first steps, and DFT finished it. No distortion of lower symmetry was looked for, except any that an order of spins or orbitals brings, so the crystal may be unstable against one.", "The values with spin–orbit coupling rest on a further run, with no atom moved and the spins started along c. All the others leave it out.", "The hull is built from a list of measured and predicted phases of these elements, in the same method. Most of those were relaxed by a learned potential and then loosely by DFT, which in a few left the potential's cell as it was.", "In our tests the cohesive energies of 22 transition metals missed by 0.4 eV per atom on average, and a compound carries its elements' errors in proportion.", "The states at the Fermi level are averaged over about 0.1 eV.", "A label such as Ti1 counts that element's sites, in the structure's order.", "The formation energy is relative to antiferromagnetic bcc Cr, ω-Ti (lower in r²SCAN+rVV10 than its usual form) and trigonal Te.", "The relaxed crystal is itself among the listed phases, one from the Materials Project.", "r²SCAN+rVV10 can give a metal moments that are too large, or that the real one lacks, and can choose the wrong order."], "caution": "Some of these results are doubtful; see the notes after them.", "values": {"formation_energy_eV_per_atom": -0.785, "energy_above_hull_meV_per_atom": 4, "cohesive_energy_eV_per_atom": 4.13, "band_gap_eV": 0.0, "states_at_fermi_level_per_eV_per_atom": 0.45, "unenhanced_sommerfeld_coefficient_mJ_per_K2_per_mol_of_atoms": 1.06, "density_g_per_cm3": 6.23, "volume_Å3_per_atom": 25.94, "magnetic_order": "ferromagnetic", "kind_of_order_is_decided_in_this_method": false, "net_moment_μB_per_formula_unit": 6.01, "formation_energy_with_spin_orbit_eV_per_atom": -0.779, "band_gap_with_spin_orbit_eV": 0.0, "states_at_fermi_level_with_spin_orbit_per_eV_per_atom": 0.47, "dimensions_of_bonding": 3, "is_polar": false, "nearest_neighbours_Å": {"Ti–Te": 2.72, "Cr–Te": 2.77}, "neighbours": {"Cr": "6 Te (4 at 2.77 and 2 at 2.80 Å) and 2 Ti at 3.29 Å [CrTe₆ octahedron]", "Ti1": "6 Te (2 at 2.72, 2 at 2.79 and 2 at 2.86 Å) and 1 Ti at 3.41 Å [TiTe₆ octahedron, angles 80 to 102°]", "Ti2": "6 Te at 2.76 to 2.81 Å and 1 Cr at 3.29 Å [TiTe₆ octahedron, angles 88 to 96°]", "Te1": "3 Ti (1 at 2.79 and 2 at 2.86 Å) and 1 Cr at 2.80 Å", "Te2": "3 Ti (2 at 2.72 and 1 at 2.76 Å)", "Te3": "1 Cr at 2.77 Å and 3 Ti (1 at 2.79, 1 at 2.80 and 1 at 2.81 Å)"}, "lowest_mixture_of_other_formulas": [{"formula": "Ti5Te8", "space_group": "C2/m", "share_of_atoms": 0.5, "formation_energy_eV_per_atom": -0.867, "structure_is_from": "the Materials Project"}, {"formula": "Cr2TiTe4", "space_group": "C2/m", "share_of_atoms": 0.269, "formation_energy_eV_per_atom": -0.609, "structure_is_from": "the Materials Project"}, {"formula": "TiTe2", "space_group": "P-3m1", "share_of_atoms": 0.231, "formation_energy_eV_per_atom": -0.83, "structure_is_from": "the Materials Project"}], "energy_above_that_mixture_meV_per_atom": 4}, "structure": {"cell": {"a": 12.963, "b": 7.796, "c": 9.203, "beta": 133.52}, "sites": [["Cr", "2a", 0, 0, 0], ["Ti", "4h", 0, 0.2816, 0.5], ["Ti", "4i", 0.2589, 0, 0.0111], ["Te", "4i", 0.0318, 0, 0.3338], ["Te", "4i", 0.449, 0, 0.6748], ["Te", "8j", 0.2077, 0.25, 0.1735]], "relaxed_in": "r²SCAN+rVV10", "before_relaxation": {"source": "a calculated one from the Materials Project", "space_group": "C2/m", "cell": {"a": 13.194, "b": 7.692, "c": 9.315, "beta": 134.77}, "sites": [["Cr", "2a", 0, 0, 0], ["Ti", "4h", 0, 0.2649, 0.5], ["Ti", "4i", 0.2517, 0, 0.009], ["Te", "4i", 0.0437, 0, 0.3372], ["Te", "4i", 0.4518, 0, 0.6684], ["Te", "8j", 0.2049, 0.2555, 0.1693]]}}, "notes_on_the_results": {"notes": ["Through its 6 Te, Cr shares faces with 2 Ti, and corners with 12 Ti. Through its 6 Te, Ti1 shares edges with 6 Ti, and corners with 4 Cr. Through its 6 Te, Ti2 shares a face with 1 Cr, edges with 6 Ti, and corners with 2 Cr.", "Another structure of this formula, one from the Materials Project in space group C2/c, lies 1 meV per atom below the crystal, which counts as a tie, and has nearly the same volume.", "The magnetic order is undecided, since the lowest states are too close to rank with confidence."]}, "run_times": {"relaxation_and_ground_state": ["The learned potential PET-OMat, first guess at the structure, which DFT may not use (13 atoms): 9 s on 4 vCPUs (Intel Xeon).", "r²SCAN+rVV10 single point (13 atoms, 3×3×3 k-mesh, spin-polarised): 23 s on 4 vCPUs (AMD EPYC).", "r²SCAN+rVV10 single point (13 atoms, 256 k-points, spin-polarised): 38 s on 16 vCPUs (Intel Xeon).", "r²SCAN+rVV10 relaxation (13 atoms, 5×5×5 k-mesh, spin-polarised, 8 steps): 36 s on 16 vCPUs (AMD EPYC).", "r²SCAN+rVV10 single point, 18 runs (spin-polarised): from 12 s (13 atoms, 120 k-points, light settings) to 2.6 min (52 atoms, 64 k-points) on 16 vCPUs (AMD EPYC), summing to 13 min.", "r²SCAN+rVV10 relaxation, 2 runs (spin-polarised): 48 s (26 atoms, 54 k-points, 6 steps) and 4.2 min (52 atoms, 32 k-points, 5 steps) on 16 vCPUs (AMD EPYC).", "r²SCAN+rVV10 single point with band energies (13 atoms, 256 k-points, bands at 213 k-points, spin-polarised): 5 s on one H100 GPU.", "r²SCAN+rVV10 single point with density of states (13 atoms, 4×4×4 k-mesh, 8×8×8 k-mesh for the density of states, spin-polarised): 90 s on 4 vCPUs (Intel Xeon 6975P-C).", "r²SCAN+rVV10+SOC single point with density of states (13 atoms, 4×4×4 k-mesh, 8×8×8 k-mesh for the density of states): 5.7 min on 16 vCPUs (AMD EPYC).", "Together these used 6.8 vCPU-hours and 5 s of an H100."]}}